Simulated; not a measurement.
{"formula": "BaAg2SnTe4", "space_group": "I222", "property": "optical response and colour of a metal", "method": {"name": "r²SCAN+rVV10", "program": "dft", "known_error": "In our tests on 21 metals, its reflectance near 633 nm missed the measured one by 4 percentage points in the median, but by 19 to 28 in copper, TiN and AuAl₂, and in an earlier test by 38 in VN."}, "notes": ["The spectrum is that of independent particles, without local fields or spin–orbit coupling. The free electrons' damping isn't calculated, but taken as 0.1 eV. The transitions between bands are smeared by 0.1 eV, and their lifetimes, which would smooth peaks and dips, are left out.", "A reflectance is a flat surface's at normal incidence, and the colour is that of its mirror reflection in daylight. They and ε are means over polarisations. The film is free-standing and has that mean ε, and the sunlight is AM1.5G. The sphere is far smaller than the wavelength, and a value for a range is a mean over photon energy. The dip is the lowest clear local minimum from 390 to 750 nm, and its place is only rough.", "r²SCAN+rVV10 puts the filled d bands of Ag too high, so any transitions from them begin too low, in a true metal by some tenths of an eV.", "The remaining notes are on the crystal's structure and ground state.", "r²SCAN+rVV10 puts Cu's and Ag's filled d levels too high, so such a compound's gap is typically 0.6 to 1.1 eV too narrow, and can close."], "caution": "Some of these results are doubtful; see the notes after them.", "structure": {"cell": {"a": 7.592, "b": 8.044, "c": 8.778}, "sites": [["Ag", "4i", 0, 0, 0.3318], ["Ba", "2b", 0.5, 0, 0], ["Sn", "2d", 0, 0.5, 0], ["Te", "8k", 0.2117, 0.2999, 0.1785]], "relaxed_in": "r²SCAN+rVV10", "starting_structure": "a calculated one, made by putting other elements into a structure from the Materials Project or the Crystallography Open Database and relaxing it with the learned potential PET-OMat"}, "values": {"unscreened_plasma_energy_of_free_electrons_eV": null, "polarisation_of_plasmon_and_onset": "none, as they are those of the mean ε", "lowest_plasmon_eV": null, "interband_onset_eV": null, "reflectance_percent": {"450 nm": 32, "550 nm": 37, "633 nm": 33, "650 nm": 33}, "permittivity_at_633_nm": {"ε1": 13, "ε2": 3.8}, "dip_in_reflectance": {"wavelength_nm": 430, "reflectance_percent": 32}, "interband_ε2": {"0.5 eV": 0.92, "0.75 eV": 0.71, "1 eV": 0.83, "1.25 eV": 1.2, "1.5 eV": 2.0, "2 eV": 4.2, "3 eV": 7.4, "5 eV": 10}, "colour_CIELAB": {"L*": 67, "a*": -6, "b*": 4, "C*": 7}, "sunlight_absorbed_by_an_opaque_piece_percent": 68, "daylight_through_a_10_nm_film_percent": 43, "width_of_hyperbolic_range_eV": 0.0, "absorption_of_a_small_sphere_in_water_um2_per_um3": {"400 to 700 nm": 7.8, "700 to 1350 nm": 1.1}, "mean_interband_ε2_from_800_to_2500_nm": 1.1}, "ground_state": {"method": "r²SCAN+rVV10", "program": "dft", "energy_above_hull_meV_per_atom": 35, "magnetic_order": "none"}, "notes_on_the_results": {"notes": ["In this method it is a semimetal, whose few free carriers depend on how the Fermi level is smeared. Their plasma energy comes out about 0.4 eV (0.5 along a, 0.5 along b and 0.3 along c), which is too rough to count as a value, and the plasmon gets none either.", "Up to 8 eV, the mean ε₂ of the transitions between bands has local peaks of 10 at 2.5 eV and 11 at 4.0 eV. It is already over 1 at 0.3 eV, the lowest energy that is looked at, so no onset is given. But it falls under 1 higher up. Counting only energies below 5 eV, it stays there longest from 0.48 eV, and that stretch ends at 1.15 eV.", "At 633 nm, depending on the polarisation, it reflects 33% along a, 35% along b and 31% along c, a contrast of 4 points.", "The absorption of a small sphere of it in water has no strong, clear peak between 0.5 and 5 eV, but rises to 45 μm² per μm³ by 5 eV. The sphere's plasmon needs ε₁ near −3.5 and a small ε₂.", "From 4.48 eV to 5.62 eV, ε₁ is negative for one polarisation and positive for another. But to count as hyperbolic it has to be larger in size than ε₂ in both, and no such range is 0.05 eV wide. Within that stretch it comes nearest at 5.09 eV, where ε is −2.3 + 9.9i along a, −1.3 + 9.4i along b and 2.4 + 10i along c.", "The remaining notes are on the crystal's structure and ground state.", "Another structure of this formula, one from our own calculations in space group Ama2, lies 19 meV per atom below the crystal."]}, "run_times": {"this_property": ["r²SCAN+rVV10 single point with independent-particle optics (8 atoms, 5×5×5 k-mesh, 140 bands, k·p interpolation between the k-points): 76 s on 4 vCPUs (AMD EPYC)."]}}